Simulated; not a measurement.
{"formula": "CsMn(NO2)3", "space_group": "R3", "property": "magnetic ground state among collinear orders", "method": {"name": "r²SCAN+U (U = 1.7 eV on Mn)", "program": "dft", "known_error": "On oxides and halides with a U in our tests, it told rightly whether a magnet has a net moment or is an antiferromagnet in 158 of 184, missed measured ordered moments by 0.3 μB on average, and gave an order to 10 of 11 that really have none. Its competing phases and elements may have used any of our builds. Put on one zero, their energies agreed within 0.13 meV per atom in nine of ten, but about one magnetic run in fifty ended in another state."}, "notes": ["The moments are spins alone, and a site's is that within a sphere whose radius is about 0.4 of its atom's shortest bond.", "In our tests on oxides of divalent Mn or Ni, the gap in r²SCAN with a U was mostly too narrow, by up to 1.8 eV."], "caution": "Some of these results are doubtful; see the notes after them.", "values": {"magnetic_order": "antiferromagnetic", "kind_of_order_is_decided_in_this_method": true, "net_moment_μB_per_formula_unit": 0.0, "site_moments_μB": {"Mn": [4.38, -4.38]}, "list_of_orders": [{"order": "the ground state's order (spins opposed in all of the Mn–Mn pairs at 5.35 Å)", "energy_meV_per_magnetic_atom": -1.8}, {"order": "spins opposed in 2/3 of the Mn–Mn pairs at 5.35 Å", "energy_meV_per_magnetic_atom": -1.4}, {"order": "spins opposed in 1/3 of the Mn–Mn pairs at 5.35 Å", "energy_meV_per_magnetic_atom": -0.8}, {"order": "parallel spins", "energy_meV_per_magnetic_atom": 0}]}, "structure": {"cell": {"a": 7.605, "c": 9.173}, "sites": [["Cs", "3a", 0, 0, 0], ["Mn", "3a", 0, 0, 0.4603], ["N", "9b", 0.1851, 0.3907, 0.3014], ["O", "9b", 0.0142, 0.2307, 0.2921], ["O", "9b", 0.1, 0.7064, 0.4029]], "relaxed_in": "r²SCAN+U (U = 1.7 eV on Mn)", "starting_structure": "a calculated one from the Open Quantum Materials Database"}, "ground_state": {"method": "r²SCAN+U", "program": "dft", "energy_above_hull_meV_per_atom": 201}, "notes_on_the_results": {"notes": ["By their coarse meshes of k-points, the list's energies can be several meV off.", "Spins are opposed in all of the Mn–Mn pairs at 5.35 Å and in none at 7.53 Å. The spins form alternating (001) layers, 3.1 Å apart.", "This is the lowest state found from four collinear starts. The list's distances and energies, per Mn, are from rougher runs with fewer k-points, on the structure relaxed from parallel spins. With the full k-points, and relaxed only where that promised a gain, this state lies 1.8 meV per Mn below parallel spins. Relaxing this order promised next to no gain, so its structure is the one to which the parallel start relaxed."]}}